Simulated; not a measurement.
{"formula": "Cu2MgSiSe4", "space_group": "Pmn2_1", "property": "quasiparticle band gap", "method": {"name": "G₀W₀ from r²SCAN with the DFT code's correction for the incomplete basis, without phonons or spin–orbit coupling, but for the values that name the coupling", "program": "The DFT code, with the basis correction from", "known_error": "In our tests on 40 compounds of Cu, G₀W₀ from r²SCAN with the basis correction and the self-energy's diagonal alone missed 26 measured band gaps by 0.3 eV on average (by 14% in the median) and by 0.8 at worst, and was too wide in 6 and too narrow in 20. It lay from 0.19 eV below to 0.78 eV above the 14 measured optical gaps, which excitons can lower, and differed from them by 7% in the median. Spin–orbit coupling was included in those tests."}, "notes": ["For the gap with spin–orbit coupling, each band edge is moved as the coupling moves it in r²SCAN.", "Excitons absorb light below this gap: by some tens of meV in a covalent semiconductor, by up to several tenths of an eV in an oxide, and by 1 to 4 eV where molecular ions or separate groups, such as NO₂⁻ or VO₄³⁻, hold them."], "structure": {"cell": {"a": 7.955, "b": 6.782, "c": 6.514}, "sites": [["Cu", "4b", 0.2474, 0.177, 0], ["Mg", "2a", 0, 0.3461, 0.4889], ["Si", "2a", 0, 0.6764, 0.9913], ["Se", "2a", 0, 0.3533, 0.8868], ["Se", "2a", 0, 0.6967, 0.344], ["Se", "4b", 0.2315, 0.8409, 0.8678]], "relaxed_in": "r²SCAN", "starting_structure": "a measured one from the Crystallography Open Database"}, "values": {"band_gap_eV": 2.25, "gap_type": "direct", "valence_top_at": "Γ", "conduction_bottom_at": "Γ", "least_direct_gap_eV": 2.25, "numerical_error_eV": 0.25, "quasiparticle_weight_at_valence_top": 0.72, "quasiparticle_weight_at_conduction_bottom": 0.79, "gap_between_the_same_states_in_r²SCAN_eV": 1.34, "gap_between_the_same_states_with_bare_exchange_eV": 10.2, "band_gap_with_spin_orbit_eV": 2.24, "least_direct_gap_with_spin_orbit_eV": 2.24}, "ground_state": {"method": "r²SCAN", "program": "dft", "energy_above_hull_meV_per_atom": 14, "band_gap_eV": 1.34, "magnetic_order": "none"}, "notes_on_the_results": {"notes": ["On 32 k-points, with the screening and the empty bands cut off at 100 eV, G₀W₀'s gap is an unconverged 1.81 eV between the final edge states. Extrapolating the mesh, from 16 and 32 points, changes that by +0.01 eV. The DFT code's own correction for the incomplete basis, taken from two further runs on that finer mesh, one without it and one with it and with the program's own choice of bands and screening cutoff, changes it by +0.42 eV. The numerical error is about ±0.25 eV, mostly from the basis. The basis's share of that error isn't measured for this crystal, but is taken as 40% of the correction, and at least 0.25 eV.", "The compact d levels of Cu converge very slowly with the basis in GW, so where they form a band edge, the gap rests on the DFT code's correction for that basis, and may be off by a few tenths of an eV.", "Spin–orbit coupling changes r²SCAN's gap by under 0.02 eV.", "As is usual, this G₀W₀ takes only the self-energy's diagonal, and linearises the quasiparticle equation. The weights Z are from the runs without the basis correction.", "The DFT code gives the quasiparticle levels and their correction for the basis, and our own scripts extrapolate them in k-points and interpolate them onto a denser mesh of k-points."]}, "run_times": {"this_property": ["G₀W₀@r²SCAN quasiparticle energies with their ground state, 2 runs (16 atoms, 914 bands, 100 eV screening cutoff): 48 s (16 k-points) and 2.1 min (32 k-points) on 16 vCPUs (AMD EPYC).", "r²SCAN single point with band energies (16 atoms, 36 k-points, bands at 7 k-points): 44 s on 4 vCPUs (Intel Xeon Platinum 8259CL).", "G₀W₀@r²SCAN quasiparticle energies without the basis correction, with their ground state (16 atoms, 32 k-points, 914 bands, 100 eV screening cutoff): 8.8 min on 4 vCPUs (Intel Xeon).", "G₀W₀@r²SCAN quasiparticle energies with the basis correction, with their ground state (16 atoms, 32 k-points, 581 bands, 100 eV screening cutoff): 7.0 min on 4 vCPUs (Intel Xeon).", "r²SCAN+SOC single point with band energies (16 atoms, 36 k-points, with a search for the band edges over many further k-points): 4 s on one H100 GPU.", "Together these used 1.9 vCPU-hours and 4 s of an H100."]}}